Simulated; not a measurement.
{"material": "Tl(0001) on PdSi(011) (MnP structure)", "family": "metal films on silicides and a germanide", "design": {"metal": "Tl(0001)", "substrate": "PdSi(011)"}, "interface": "Tl(0001) on PdSi(011) (MnP structure)", "metal_structure": "hcp", "model": "A clean film on a clean face, at 0 K. It is strained to a common cell with at least six of its atoms to a layer, and never to a smaller one or a multiple of that, even where the two lattices match, so it usually meets the face at many different sites. The work of adhesion is the work to part them, or twice the metal's surface energy if that is less. The contact angle follows from it by the Young–Dupré equation.", "method": "r²SCAN+rVV10 with PAW at 450 eV, in the DFT code. The learned potential PET-MAD searched for the face's reconstruction and the film's placing, and DFT relaxed the lowest that it found, with the ceramic's lower half held and the film's outer layers rigid. There is no dipole correction. Each material's crystal and surface energy, and an insulator's band edges, were calculated once beforehand, and aren't among this design's timed runs.", "check_against_measurements": {"summary": "No measurement of wetting was found for these crystals, so the values are unchecked. On insulating oxides and halides, the same method's changes were 0.73 J/m² off, against 0.84 for predicting none.", "properties": {}}, "work_of_adhesion_J_per_m2": 0.94, "work_to_part_J_per_m2": 1.33, "work_to_part_before_sides_relax_J_per_m2": 1.48, "work_to_part_by_PET_MAD_J_per_m2": 1.06, "given_back_as_sides_relax_J_per_m2": {"film": 0.14, "ceramic": 0.01}, "contact_angle_degrees": 0, "metal_surface_energy_J_per_m2": 0.47, "ceramic_surface_energy_mean_of_both_faces_J_per_m2": 1.44, "first_layer_above_highest_ceramic_atom_angstrom": 2.15, "first_layer_to_nearest_ceramic_atom": {"Tl–Si": {"least_angstrom": 2.71, "mean_angstrom": 2.95, "film_atoms": 11, "film_atoms_near_the_least": 7, "near_means_within_angstrom": 0.35}, "Tl–Pd": {"least_angstrom": 3.07, "mean_angstrom": 3.36, "film_atoms": 11, "film_atoms_near_the_least": 8, "near_means_within_angstrom": 0.35}}, "in_the_top_angstrom_of_a_cell_of_the_bare_face": "2 Si and 2 Pd", "area_angstrom2": 117.5, "film_principal_strains": [0.0555, -0.0401], "angle_as_laid_between_film_shortest_in_plane_bond_and_face_shortest_repeat_degrees": 10.2, "k_mesh": [3, 2, 1], "crystals": ["PdSi is indexed in Pnma, with a = 5.577 Å, b = 3.423 Å, c = 6.132 Å, as DFT relaxed it. It started from the Crystallography Open Database's entry 1527349, which PET-MAD relaxed first."], "structure_relaxed_by_PET_MAD": {"cell_angstrom": [[5.577, 7.023, 0.0], [-11.154, 7.023, 0.0], [0.0, 0.0, 29.385]], "elements": ["Si", "Si", "Si", "Si", "Si", "Si", "Pd", "Pd", "Pd", "Pd", "Pd", "Pd", "Pd", "Pd", "Pd", "Pd", "Pd", "Pd", "Si", "Si", "Si", "Si", "Si", "Si", "Si", "Si", "Si", "Si", "Si", "Si", "Pd", "Pd", "Pd", "Pd", "Pd", "Pd", "Pd", "Pd", "Pd", "Pd", "Pd", "Pd", "Si", "Si", "Si", "Si", "Si", "Si", "Si", "Si", "Si", "Si", "Si", "Si", "Pd", "Pd", "Pd", "Pd", "Pd", "Pd", "Pd", "Pd", "Pd", "Pd", "Pd", "Pd", "Si", "Si", "Si", "Si", "Si", "Si", "Tl", "Tl", "Tl", "Tl", "Tl", "Tl", "Tl", "Tl", "Tl", "Tl", "Tl", "Tl", "Tl", "Tl", "Tl", "Tl", "Tl", "Tl", "Tl", "Tl", "Tl", "Tl", "Tl", "Tl", "Tl", "Tl", "Tl", "Tl", "Tl", "Tl", "Tl", "Tl", "Tl", "Tl", "Tl", "Tl", "Tl", "Tl", "Tl", "Tl", "Tl", "Tl", "Tl", "Tl"], "positions_angstrom": [[-6.519, 6.199, 5.5], [4.635, 6.199, 5.5], [-0.942, 6.199, 5.5], [-1.846, 9.711, 5.5], [-7.422, 9.711, 5.5], [-1.846, 2.688, 5.5], [-5.58, 8.316, 6.296], [-0.004, 1.294, 6.296], [-0.004, 8.316, 6.296], [-2.784, 11.828, 6.297], [2.793, 4.805, 6.297], [-2.784, 4.805, 6.297], [-5.639, 4.104, 6.508], [-5.639, 11.127, 6.508], [-0.062, 4.104, 6.508], [-2.726, 7.616, 6.507], [-8.302, 7.616, 6.507], [2.851, 7.616, 6.507], [-4.585, 13.223, 7.184], [0.992, 6.2, 7.184], [-4.585, 6.2, 7.184], [-3.779, 9.712, 7.184], [1.798, 2.689, 7.184], [-3.779, 2.689, 7.184], [-1.004, 7.652, 8.362], [-6.581, 7.652, 8.362], [4.572, 7.652, 8.362], [-1.784, 11.164, 8.362], [-7.361, 11.164, 8.362], [-1.784, 4.141, 8.362], [-5.557, 9.756, 9.105], [0.02, 2.733, 9.105], [0.02, 9.756, 9.105], [-8.385, 6.244, 9.105], [2.768, 6.244, 9.105], [-2.808, 6.244, 9.105], [-5.595, 5.62, 9.43], [-5.593, 12.639, 9.437], [-0.015, 5.62, 9.437], [-2.774, 9.125, 9.426], [-8.351, 9.13, 9.434], [-2.77, 2.107, 9.435], [-4.584, 7.709, 10.212], [-10.167, 7.715, 10.205], [1.001, 7.713, 10.21], [-3.776, 11.222, 10.2], [1.786, 4.2, 10.216], [-3.788, 4.203, 10.192], [-0.962, 9.211, 11.365], [-6.554, 9.204, 11.35], [-0.969, 2.181, 11.373], [-7.383, 5.707, 11.374], [3.751, 5.694, 11.352], [-1.813, 5.697, 11.359], [-5.528, 11.303, 12.033], [0.049, 4.291, 12.048], [-5.518, 4.299, 12.026], [-2.834, 7.805, 12.03], [-8.425, 7.796, 12.029], [2.733, 7.795, 12.041], [-0.016, 7.103, 12.314], [-5.588, 7.116, 12.333], [-0.022, 0.063, 12.313], [-2.764, 10.617, 12.304], [2.798, 3.577, 12.32], [-2.774, 3.58, 12.275], [-4.612, 9.243, 13.099], [0.914, 2.215, 13.134], [0.958, 9.244, 13.144], [-3.737, 12.746, 13.104], [1.842, 5.729, 13.119], [-3.726, 5.717, 13.126], [0.219, 13.384, 15.45], [2.82, 10.848, 15.297], [-5.974, 15.048, 15.382], [-3.282, 12.796, 15.801], [-1.004, 10.39, 14.954], [1.778, 7.597, 15.447], [-6.772, 11.944, 14.778], [1.329, 16.565, 15.794], [3.858, 14.141, 14.915], [6.208, 11.308, 15.376], [-2.096, 15.766, 14.856], [-0.65, 15.949, 18.32], [2.054, 13.445, 18.249], [4.519, 10.877, 18.357], [-4.076, 15.378, 18.248], [-1.488, 12.767, 18.441], [0.973, 10.247, 18.168], [-7.604, 14.727, 18.389], [-5.185, 12.11, 18.33], [-2.435, 9.58, 18.407], [5.523, 14.048, 18.26], [-3.044, 18.574, 18.232], [0.277, 14.031, 21.126], [2.812, 11.477, 21.126], [-5.807, 15.946, 21.126], [-3.272, 13.392, 21.126], [-0.737, 10.839, 21.126], [1.798, 8.285, 21.126], [-6.821, 12.754, 21.126], [1.291, 17.223, 21.126], [3.826, 14.669, 21.126], [6.361, 12.116, 21.126], [-2.258, 16.585, 21.126], [-0.23, 15.946, 23.885], [2.305, 13.392, 23.885], [4.84, 10.839, 23.885], [-3.779, 15.308, 23.885], [-1.244, 12.754, 23.885], [1.291, 10.2, 23.885], [-7.328, 14.669, 23.885], [-4.793, 12.116, 23.885], [-2.258, 9.562, 23.885], [5.854, 14.031, 23.885], [-2.765, 18.5, 23.885]]}, "structure_relaxed_by_DFT": {"cell_angstrom": [[5.577, 7.023, 0.0], [-11.154, 7.023, 0.0], [0.0, 0.0, 29.385]], "elements": ["Si", "Si", "Si", "Si", "Si", "Si", "Pd", "Pd", "Pd", "Pd", "Pd", "Pd", "Pd", "Pd", "Pd", "Pd", "Pd", "Pd", "Si", "Si", "Si", "Si", "Si", "Si", "Si", "Si", "Si", "Si", "Si", "Si", "Pd", "Pd", "Pd", "Pd", "Pd", "Pd", "Pd", "Pd", "Pd", "Pd", "Pd", "Pd", "Si", "Si", "Si", "Si", "Si", "Si", "Si", "Si", "Si", "Si", "Si", "Si", "Pd", "Pd", "Pd", "Pd", "Pd", "Pd", "Pd", "Pd", "Pd", "Pd", "Pd", "Pd", "Si", "Si", "Si", "Si", "Si", "Si", "Tl", "Tl", "Tl", "Tl", "Tl", "Tl", "Tl", "Tl", "Tl", "Tl", "Tl", "Tl", "Tl", "Tl", "Tl", "Tl", "Tl", "Tl", "Tl", "Tl", "Tl", "Tl", "Tl", "Tl", "Tl", "Tl", "Tl", "Tl", "Tl", "Tl", "Tl", "Tl", "Tl", "Tl", "Tl", "Tl", "Tl", "Tl", "Tl", "Tl", "Tl", "Tl", "Tl", "Tl"], "positions_angstrom": [[-6.519, 6.199, 5.5], [4.635, 6.199, 5.5], [-0.942, 6.199, 5.5], [-1.846, 9.711, 5.5], [-7.422, 9.711, 5.5], [-1.846, 2.688, 5.5], [-5.58, 8.316, 6.296], [-0.004, 1.294, 6.296], [-0.004, 8.316, 6.296], [-2.784, 11.828, 6.297], [2.793, 4.805, 6.297], [-2.784, 4.805, 6.297], [-5.639, 4.104, 6.508], [-5.639, 11.127, 6.508], [-0.062, 4.104, 6.508], [-2.726, 7.616, 6.507], [-8.302, 7.616, 6.507], [2.851, 7.616, 6.507], [-4.585, 13.223, 7.184], [0.992, 6.2, 7.184], [-4.585, 6.2, 7.184], [-3.779, 9.712, 7.184], [1.798, 2.689, 7.184], [-3.779, 2.689, 7.184], [-1.004, 7.652, 8.362], [-6.581, 7.652, 8.362], [4.572, 7.652, 8.362], [-1.784, 11.164, 8.362], [-7.361, 11.164, 8.362], [-1.784, 4.141, 8.362], [-5.557, 9.756, 9.105], [0.02, 2.733, 9.105], [0.02, 9.756, 9.105], [-8.385, 6.244, 9.105], [2.768, 6.244, 9.105], [-2.808, 6.244, 9.105], [-5.609, 5.622, 9.427], [-5.608, 12.643, 9.421], [-0.029, 5.622, 9.427], [-2.769, 9.135, 9.43], [-8.346, 9.132, 9.419], [-2.763, 2.114, 9.432], [-4.57, 7.709, 10.212], [-10.151, 7.713, 10.209], [1.018, 7.713, 10.212], [-3.802, 11.228, 10.202], [1.773, 4.198, 10.215], [-3.808, 4.204, 10.198], [-0.976, 9.23, 11.369], [-6.566, 9.223, 11.372], [-0.982, 2.2, 11.39], [-7.384, 5.727, 11.39], [3.756, 5.71, 11.369], [-1.804, 5.707, 11.37], [-5.534, 11.323, 12.076], [0.054, 4.304, 12.077], [-5.524, 4.316, 12.072], [-2.836, 7.815, 12.078], [-8.43, 7.823, 12.068], [2.732, 7.809, 12.081], [-0.023, 7.126, 12.301], [-5.587, 7.138, 12.324], [-0.028, 0.089, 12.306], [-2.772, 10.639, 12.3], [2.792, 3.619, 12.327], [-2.785, 3.609, 12.287], [-4.616, 9.258, 13.115], [0.922, 2.225, 13.134], [0.963, 9.246, 13.127], [-3.759, 12.76, 13.107], [1.826, 5.752, 13.144], [-3.733, 5.74, 13.134], [0.178, 13.391, 15.423], [2.88, 10.913, 15.345], [-5.946, 15.125, 15.399], [-3.257, 12.899, 15.768], [-1.056, 10.407, 14.902], [1.82, 7.71, 15.46], [-6.805, 12.024, 14.86], [1.336, 16.636, 15.788], [3.925, 14.136, 14.944], [6.28, 11.372, 15.421], [-2.012, 15.853, 14.888], [-0.618, 15.928, 18.208], [2.06, 13.434, 18.113], [4.538, 10.854, 18.254], [-4.019, 15.366, 18.083], [-1.438, 12.751, 18.283], [0.975, 10.199, 18.017], [-7.602, 14.697, 18.263], [-5.19, 12.082, 18.129], [-2.368, 9.585, 18.253], [5.499, 14.016, 18.137], [-2.991, 18.545, 18.139], [0.275, 14.023, 20.882], [2.81, 11.47, 20.882], [-5.809, 15.939, 20.882], [-3.274, 13.385, 20.882], [-0.739, 10.831, 20.882], [1.796, 8.277, 20.882], [-6.822, 12.746, 20.882], [1.289, 17.215, 20.882], [3.824, 14.662, 20.882], [6.359, 12.108, 20.882], [-2.26, 16.577, 20.882], [-0.232, 15.939, 23.64], [2.303, 13.385, 23.64], [4.838, 10.831, 23.64], [-3.781, 15.3, 23.64], [-1.246, 12.746, 23.64], [1.289, 10.193, 23.64], [-7.33, 14.662, 23.64], [-4.795, 12.108, 23.64], [-2.26, 9.554, 23.64], [5.852, 14.023, 23.64], [-2.767, 18.492, 23.64]]}, "work_of_adhesion_is_capped": "The calculated work to part is larger than the metal's own work of cohesion, so the work of adhesion is the latter. The work to part is the interface's, and a margin of under about 0.1 J/m² doesn't settle which would break first.", "run_times": ["search of a film's placings with PET-MAD (116 atoms): 76 s on 16 vCPUs (AMD EPYC).", "r²SCAN+rVV10 relaxation of a slab, 5 runs (44 to 116 atoms): 66 to 311 s each on 16 vCPUs (AMD EPYC, Intel Xeon)."]}